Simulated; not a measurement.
{"material": "amorphous SiO₂/largely crystalline HfO₂ with an oxide layer of 75% Sn and 25% Mo", "family": "dipole layers between amorphous silica and largely crystalline hafnia", "design": {"dopant": "Sn", "codopant": "Mo", "share": 25}, "added_cations_1e14_per_cm2": {"Mo": 1.81, "Sn": 5.44}, "method": "Learned potentials made this structure. NEP89 quenched the two films, and PET-MAD relaxed them, and then, with every mass set to 25 u, melted the middle of the stack at 5000 K, held it at 3200 K for 4.5 ps, cooled it to 1400 K in 9 ps and then to 100 K, and relaxed it. r²SCAN at 500 eV (PAW, Γ point, dipole correction) then relaxed it for up to 12 steps, towards 0.12 eV/Å. Atoms tagged 0 stayed where the potentials put them, and those tagged 2 moved as one body. The undoped stacks' and crystalline oxides' values were calculated beforehand in the DFT code, with the same PAW files. A threshold shift is the vacuum step of a blank, which is the same stack with a layer of HfO₂, less this stack's.", "check_against_measurements": "This method missed its check: for six elements, differences between mean shifts were 0.32 V off, where 0.25 was allowed and predicting no change gives 0.44. That supports a large change's direction, and not its size. The other quantities are unchecked. No measured shift was compared for Mo. No measured shift was compared for Sn.", "limits": "There is no silicon channel, gate metal or fixed charge, and the layer was put at the interface by hand. The potentials have no explicit long-range electrostatics. PET-MAD's energies favour large dipoles more than r²SCAN's do, so it probably exaggerates differences between layers. The slab's free faces can set its gap. The melt's height is fixed by an assumed volume for each oxide, which the added thickness mostly repeats.", "note": "This is one small glass. Its step scatters from glass to glass by 0.6 to 1.2 V, depending on the layer, so only the mean of many is a prediction. A state's shares are as the DFT code divides it among the atoms, and another division would give other shares.", "zero_of_the_shifts": "The blank only adds HfO₂ to HfO₂, which should shift nothing, yet its vacuum step lies 0.26 ± 0.05 V from that of the stack with no layer, for an unknown cause. So the zero of these shifts is unsure by about that much, and those from the blank were mostly more negative than the measured ones. This layer's mean shift is negative from the blank and positive from the stack with no layer, so the calculation doesn't show which way it moves a threshold.", "threshold_shift_of_all_cells_V": {"mean": -0.128, "standard_error": 0.074, "cells": 120, "mean_from_the_stack_with_no_layer": 0.146}, "r2SCAN": {"vacuum_step_hafnia_less_silica_eV": -1.524, "slab_gap_eV": 2.333, "highest_filled_state_shares": {"O": 0.95, "Si": 0.0, "Hf": 0.04, "Mo": 0.0, "Sn": 0.0}, "lowest_empty_state_shares": {"O": 0.48, "Si": 0.01, "Hf": 0.03, "Mo": 0.28, "Sn": 0.21}, "threshold_shift_V": -0.42, "largest_force_left_eV_per_angstrom": 0.098, "dopants": {"Mo": {"effective_coordination_number": 4.2, "oxygen_bond_angstrom": 1.806, "share_of_its_oxygens_on_Si": 0.11, "share_of_its_oxygens_on_Hf": 0.67}, "Sn": {"effective_coordination_number": 4.74, "oxygen_bond_angstrom": 2.025, "share_of_its_oxygens_on_Si": 0.38, "share_of_its_oxygens_on_Hf": 0.43}}, "Si_O_Si_bridges": 42, "oxygens_on_one_Si": 12, "O_O_bonds": 0}, "structure_from_the_learned_potentials": {"cell_angstrom": [10.5, 10.5, 30.0], "elements": "O O O O O Si Si O Si Si Si Si O O O O O O Si O O O Si O Si Si O Si Si O O O O O O Si O O O O Si O O O O Si Si Si O O O Si Si Si O O O O O O O Si O O O Si O O Si Si O O Hf Hf O Hf Hf O Hf O O O O O Hf O O O O Hf O O Hf Hf Hf Hf Hf O Hf O O Hf Hf O O O O O O O O Hf O O Hf O Hf O O O O O Hf O O Hf O O O O O Hf O O O O Hf O Hf O O O Hf O O O O O Mo O Sn O O Sn O Sn O O Sn O O O Mo Sn O O O O O Sn", "tags": "11100010101011010011110001001100010111001110101101010011110111000111000021212112221112111112212111112221211122222222222121111112212221112112122211111111111111111111111111", "positions_angstrom": [[7.132, 0.87, 12.796], [1.316, 7.724, 9.948], [7.962, 7.283, 12.342], [3.056, 2.138, 5.419], [9.836, 2.84, 7.712], [6.588, 8.017, 8.669], [9.371, 6.507, 12.681], [6.633, 6.939, 7.465], [2.789, 8.207, 9.476], [5.746, 5.693, 6.977], [6.427, 3.638, 11.288], [9.728, 3.36, 6.158], [7.765, 0.441, 10.247], [8.335, 9.851, 15.081], [7.892, 8.933, 8.514], [1.604, 10.43, 11.735], [4.562, 0.267, 6.587], [6.863, 2.815, 7.652], [6.61, 6.811, 11.596], [2.945, 1.146, 13.677], [7.898, 2.885, 11.27], [6.472, 7.516, 10.163], [1.737, 2.535, 6.253], [1.404, 1.349, 7.329], [3.181, 6.99, 6.832], [0.762, 6.199, 10.157], [0.522, 5.616, 8.661], [4.098, 9.515, 7.453], [8.082, 1.288, 11.596], [3.297, 9.046, 13.213], [2.936, 9.624, 8.605], [5.341, 8.984, 8.342], [10.031, 4.957, 6.283], [9.674, 0.989, 12.067], [1.696, 6.51, 6.431], [0.255, 0.357, 10.988], [3.686, 8.187, 10.808], [2.915, 6.487, 12.857], [3.284, 7.019, 8.467], [5.412, 4.876, 8.338], [2.231, 10.269, 13.234], [0.549, 1.496, 9.853], [6.622, 5.238, 11.216], [1.871, 3.975, 7.022], [5.686, 3.329, 12.674], [6.883, 3.196, 6.057], [2.122, 5.104, 12.493], [2.504, 2.647, 14.13], [3.531, 8.483, 6.33], [0.713, 5.12, 13.28], [0.426, 2.668, 5.297], [3.815, 7.747, 12.359], [5.512, 3.273, 8.452], [0.095, 1.511, 8.285], [9.982, 6.27, 11.164], [8.735, 5.29, 13.614], [1.852, 5.22, 10.89], [9.96, 9.599, 10.317], [6.562, 4.777, 5.928], [2.504, 8.086, 15.703], [9.219, 1.679, 20.985], [8.727, 10.02, 9.321], [9.449, 0.382, 8.187], [4.343, 6.039, 6.252], [8.344, 2.953, 5.45], [6.162, 1.293, 16.735], [5.588, 3.001, 10.034], [5.367, 7.296, 12.544], [0.892, 5.282, 7.123], [4.426, 1.811, 6.21], [4.299, 2.592, 7.633], [5.72, 2.302, 5.362], [7.392, 1.782, 24.273], [0.067, 3.147, 20.648], [2.14, 0.639, 24.692], [2.032, 5.451, 19.307], [3.892, 1.789, 24.272], [0.525, 9.695, 19.017], [9.766, 5.897, 17.672], [2.137, 5.892, 24.7], [0.389, 3.042, 22.694], [9.14, 8.332, 24.641], [5.375, 9.292, 20.857], [5.868, 5.127, 17.77], [7.435, 8.723, 20.312], [5.644, 0.638, 24.695], [4.546, 5.689, 15.662], [2.84, 3.725, 12.944], [7.776, 3.203, 19.123], [7.342, 2.099, 20.715], [9.189, 4.409, 21.153], [0.387, 5.568, 22.885], [3.887, 7.042, 24.27], [0.575, 8.27, 20.458], [9.14, 9.7, 23.163], [4.157, 3.961, 16.989], [6.723, 5.124, 19.549], [6.525, 3.85, 15.436], [9.32, 2.495, 17.639], [0.246, 4.364, 18.787], [9.137, 5.89, 24.703], [0.389, 1.785, 24.273], [5.641, 9.703, 23.167], [8.381, 5.938, 18.97], [5.639, 5.894, 24.699], [6.298, 6.941, 20.424], [0.939, 9.946, 14.241], [5.715, 1.205, 15.202], [7.392, 0.317, 22.875], [5.639, 3.081, 24.647], [9.14, 3.077, 24.655], [2.139, 9.706, 23.164], [2.136, 8.333, 24.636], [0.389, 8.294, 22.683], [7.39, 7.039, 24.272], [0.389, 0.32, 22.877], [9.139, 4.449, 23.18], [7.399, 3.04, 22.694], [5.636, 8.335, 24.642], [3.105, 3.538, 18.693], [3.89, 8.294, 22.684], [1.992, 9.695, 20.959], [5.094, 0.02, 19.199], [1.985, 4.252, 21.032], [2.239, 7.04, 20.668], [4.259, 7.441, 20.584], [0.858, 2.515, 14.307], [7.394, 8.289, 22.685], [3.888, 5.567, 22.887], [8.782, 2.379, 14.292], [3.893, 0.32, 22.88], [5.64, 4.455, 23.177], [2.141, 3.08, 24.647], [5.006, 1.623, 20.359], [7.95, 8.562, 18.452], [9.499, 4.136, 16.449], [0.388, 7.041, 24.269], [5.172, 2.21, 17.622], [3.881, 3.29, 20.545], [9.138, 0.634, 24.693], [0.539, 6.943, 18.85], [7.391, 5.566, 22.886], [2.137, 4.453, 23.176], [3.891, 3.042, 22.69], [7.084, 0.244, 19.836], [5.857, 3.925, 21.014], [10.307, 7.554, 13.599], [3.082, 0.404, 18.556], [0.754, 7.785, 15.226], [10.311, 8.572, 16.395], [4.007, 7.314, 16.833], [5.883, 7.789, 16.114], [4.233, 8.27, 18.679], [6.572, 5.756, 15.877], [10.354, 1.273, 16.534], [10.005, 4.026, 14.466], [2.107, 1.756, 20.796], [0.361, 1.808, 18.962], [6.718, 2.394, 14.044], [9.241, 9.028, 21.033], [8.272, 6.763, 16.265], [5.984, 10.253, 17.345], [1.625, 0.555, 19.522], [9.83, 0.661, 14.773], [3.172, 3.111, 15.514], [4.138, 5.478, 20.017], [0.567, 6.137, 15.83], [2.923, 5.772, 17.54], [7.733, 1.606, 16.918], [7.566, 8.825, 16.567]]}, "structure_after_r2SCAN": {"cell_angstrom": [10.5, 10.5, 30.0], "elements": "O O O O O Si Si O Si Si Si Si O O O O O O Si O O O Si O Si Si O Si Si O O O O O O Si O O O O Si O O O O Si Si Si O O O Si Si Si O O O O O O O Si O O O Si O O Si Si O O Hf Hf O Hf Hf O Hf O O O O O Hf O O O O Hf O O Hf Hf Hf Hf Hf O Hf O O Hf Hf O O O O O O O O Hf O O Hf O Hf O O O O O Hf O O Hf O O O O O Hf O O O O Hf O Hf O O O Hf O O O O O Mo O Sn O O Sn O Sn O O Sn O O O Mo Sn O O O O O Sn", "tags": "11100010101011010011110001001100010111001110101101010011110111000111000021212112221112111112212111112221211122222222222121111112212221112112122211111111111111111111111111", "positions_angstrom": [[7.075, 0.834, 12.75], [1.336, 7.719, 9.97], [7.974, 7.317, 12.323], [3.056, 2.138, 5.419], [9.836, 2.84, 7.712], [6.588, 8.017, 8.669], [9.374, 6.538, 12.652], [6.633, 6.939, 7.465], [2.801, 8.207, 9.476], [5.746, 5.693, 6.977], [6.444, 3.637, 11.278], [9.728, 3.36, 6.158], [7.771, 0.445, 10.227], [8.312, 9.844, 14.962], [7.892, 8.933, 8.514], [1.608, 10.405, 11.694], [4.562, 0.267, 6.587], [6.863, 2.815, 7.652], [6.628, 6.812, 11.59], [2.984, 1.093, 13.62], [7.911, 2.87, 11.285], [6.481, 7.498, 10.153], [1.737, 2.535, 6.253], [1.404, 1.349, 7.329], [3.181, 6.99, 6.832], [0.781, 6.192, 10.154], [0.522, 5.616, 8.661], [4.098, 9.515, 7.453], [8.058, 1.266, 11.589], [3.288, 8.994, 13.191], [2.936, 9.624, 8.605], [5.341, 8.984, 8.342], [10.031, 4.957, 6.283], [9.648, 0.911, 12.091], [1.696, 6.51, 6.431], [0.245, 0.329, 10.98], [3.723, 8.181, 10.789], [2.983, 6.432, 12.8], [3.284, 7.019, 8.467], [5.412, 4.876, 8.338], [2.245, 10.231, 13.188], [0.513, 1.496, 9.867], [6.657, 5.235, 11.235], [1.871, 3.975, 7.022], [5.675, 3.315, 12.643], [6.883, 3.196, 6.057], [2.166, 5.062, 12.467], [2.496, 2.592, 14.023], [3.531, 8.483, 6.33], [0.822, 5.106, 13.353], [0.426, 2.668, 5.297], [3.845, 7.721, 12.332], [5.512, 3.273, 8.452], [0.095, 1.511, 8.285], [10.003, 6.269, 11.159], [8.779, 5.26, 13.506], [1.843, 5.185, 10.874], [9.952, 9.578, 10.303], [6.562, 4.777, 5.928], [2.505, 8.143, 15.739], [9.28, 1.465, 20.875], [8.726, 10.017, 9.31], [9.449, 0.382, 8.187], [4.343, 6.039, 6.252], [8.344, 2.953, 5.45], [6.206, 1.282, 16.693], [5.605, 2.999, 10.03], [5.401, 7.305, 12.544], [0.892, 5.282, 7.123], [4.426, 1.811, 6.21], [4.299, 2.592, 7.633], [5.72, 2.302, 5.362], [7.474, 1.541, 24.165], [0.135, 2.912, 20.542], [2.221, 0.398, 24.584], [2.063, 5.249, 19.2], [3.974, 1.548, 24.164], [0.654, 9.475, 18.882], [9.759, 5.772, 17.596], [2.218, 5.651, 24.592], [0.471, 2.801, 22.586], [9.221, 8.091, 24.533], [5.453, 9.057, 20.799], [5.89, 5.11, 17.65], [7.509, 8.491, 20.226], [5.726, 0.397, 24.587], [4.537, 5.682, 15.544], [2.866, 3.65, 12.83], [7.838, 3.04, 19.032], [7.407, 1.9, 20.605], [9.276, 4.181, 21.045], [0.469, 5.326, 22.777], [3.969, 6.801, 24.162], [0.662, 8.094, 20.35], [9.222, 9.459, 23.055], [4.177, 3.911, 16.862], [6.737, 4.93, 19.431], [6.494, 3.847, 15.348], [9.425, 2.42, 17.532], [0.243, 4.16, 18.64], [9.219, 5.649, 24.595], [0.471, 1.544, 24.165], [5.723, 9.462, 23.059], [8.387, 5.798, 18.903], [5.721, 5.653, 24.591], [6.345, 6.72, 20.361], [0.948, 9.918, 14.175], [5.702, 1.171, 15.174], [7.474, 0.076, 22.767], [5.721, 2.84, 24.539], [9.222, 2.836, 24.547], [2.22, 9.465, 23.056], [2.218, 8.092, 24.528], [0.47, 8.052, 22.575], [7.472, 6.798, 24.164], [0.47, 0.079, 22.769], [9.221, 4.208, 23.072], [7.481, 2.799, 22.586], [5.718, 8.094, 24.534], [3.119, 3.422, 18.559], [3.972, 8.053, 22.576], [2.095, 9.503, 20.841], [5.159, -0.227, 19.152], [2.044, 4.038, 20.92], [2.307, 6.837, 20.545], [4.32, 7.219, 20.511], [0.842, 2.436, 14.105], [7.476, 8.048, 22.577], [3.97, 5.326, 22.779], [8.756, 2.366, 14.173], [3.975, 0.079, 22.771], [5.721, 4.214, 23.069], [2.223, 2.839, 24.539], [5.049, 1.418, 20.221], [7.921, 8.412, 18.333], [9.545, 4.067, 16.312], [0.47, 6.8, 24.161], [5.249, 2.276, 17.523], [3.931, 3.081, 20.405], [9.22, 0.392, 24.585], [0.545, 6.746, 18.786], [7.473, 5.325, 22.778], [2.218, 4.212, 23.068], [3.973, 2.801, 22.582], [7.148, 0.019, 19.792], [5.922, 3.7, 20.903], [10.311, 7.546, 13.586], [3.18, 0.241, 18.407], [0.758, 7.828, 15.217], [10.264, 8.65, 16.32], [4.014, 7.267, 16.75], [5.893, 7.778, 16.032], [4.315, 8.137, 18.616], [6.559, 5.751, 15.782], [10.389, 1.233, 16.345], [10.017, 3.964, 14.341], [2.196, 1.547, 20.676], [0.433, 1.599, 18.832], [6.686, 2.356, 14.007], [9.321, 8.809, 20.912], [8.283, 6.7, 16.173], [6.047, 10.235, 17.294], [1.724, 0.362, 19.38], [9.814, 0.636, 14.596], [3.109, 3.094, 15.419], [4.206, 5.264, 19.924], [0.588, 6.207, 15.86], [2.974, 5.711, 17.479], [7.785, 1.585, 16.813], [7.606, 8.789, 16.456]]}, "run_times": ["melt and quench of 2 cells with the learned potential PET-MAD, 64 runs (170 atoms): 3,435 to 5,877 s each on 4 vCPUs (AMD EPYC, Intel Xeon).", "r²SCAN relaxation, 128 runs (170 atoms): 149 to 1,060 s each on 16 vCPUs (AMD EPYC, Intel Xeon).", "HSE06 single point, 3 runs (170 atoms): 478 to 799 s each on 16 vCPUs (AMD EPYC, Intel Xeon)."]}